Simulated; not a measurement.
{"step": "CH3C(CH2)CH2* → tmm* + H*", "abbreviations": {"tmm": "trimethylenemethane, C4H6"}, "face": "Ru(0001)", "about": "Part of a network of reactions for the thermal atomic layer deposition of Ru on itself. The slab was cut from the crystal at rev-vdW-DF2's lattice (a = 2.711, c = 4.276 Å), and is 6.4 Å thick, with its lowest 50% of atoms held. In rev-vdW-DF2's tests of this slab with Cl, CO and an adatom, a finer k-mesh than the energies' moved an energy of adsorption by up to 0.01 eV (0.5%), a wider cell (where the site was the same) by 0.01 eV (0.6%), and more held layers by 0.07 eV (3.3%), where the percentages are of those energies' mean size.", "method": "Plane-wave PAW DFT in our DFT code. rev-vdW-DF2 made the structures and vibrations, from starts that learned potentials proposed, and r²SCAN+rVV10, optB88-vdW and RPBE are single points on those structures. optB88-vdW is close kin to rev-vdW-DF2, so their agreement shows little, and RPBE has no dispersion, so it binds large fragments too weakly. A star marks what is adsorbed. Each fragment is alone in its cell on a clean face, where a film that grows is crowded and rough. Energies are electronic, with no zero-point energy unless they say so. The slab is Ru64, with its lowest 32 atoms held, in a cell of 1.02 nm² by 25 Å, with a dipole correction. Its k-mesh is 2×2 shifted for structures and 3×3 shifted for energies, which are extrapolated from a Gaussian smearing of 0.2 eV. Each energy had a search for lower electronic states. rev-vdW-DF2's also tested for a magnet, and the other methods have spin only where it found one. Wavenumbers are with the slab held still, so by the reduced mass the stretch of a bond to one of its atoms is too low, by up to about half where that atom is much the lighter. Reactants and products are each at their lowest found, and apart, from runs that aren't among those timed here. Atoms count as bonded within 1.22 times the sum of their covalent radii plus 0.1 Å, and hollows of different stacking aren't told apart.", "search": "The learned potential PET-MAD began 18 scans and 40 guesses with the bonds half made, and refined the lowest, which it also tried at 24 other places. DFT tried 2 of the lowest paths, and a lower one may exist. Moves between sites and conformers are taken to be faster than the step. One calculator jumped between all these structures, which is the likely cause of any warning on its trajectory's energy.", "known_errors": ["Against 15 barriers of small molecules on Ru, Rh, Ir and NiAl, derived from measurements (three are those of functionals that match molecular beams, one of them RPBE), the mean absolute error was 0.41 eV (46% of the mean size) in rev-vdW-DF2, 0.50 (55%) in r²SCAN+rVV10, 0.35 (39%) in optB88-vdW and 0.16 (18%) in RPBE. On average rev-vdW-DF2 put the 7 from the gas 0.56 eV (77%) too low, the 5 splittings on the surface 0.29 eV (31%) too low and the 3 recombinations 0.28 eV (22%) too high. In rev-vdW-DF2, 29 differences between them of over 0.2 eV (0.87 on average) were 58% off, and 86% had the right sign. So rev-vdW-DF2 missed our pass mark (0.2 eV and 25%, with differences under 50% off and 85% right in sign). RPBE met it. Trends between faces are barely tested. No measured case had a halogen, a precursor or a large ligand, or was on Mo or a silicide.", "A random 162 steps were searched again on PET-MAD alone, about three times as hard and from another seed. In rev-vdW-DF2 its top was over 0.1 eV lower (about 14% of a typical barrier) in 24, and that much higher in 11. Only 10 of the lower ones were converged saddles that lead to the products, and those were at most 0.5 eV lower.", "As a test of the program alone, VASP made r²SCAN+rVV10 single points on the same structures for 1099 steps of smaller fragments without spin. Its barriers differed from our DFT code's by a mean 0.004 eV (0.6% of their mean size), and by at most 0.03."], "outcome": "The top is a saddle that was converged on DFT's forces, with a negative curvature along its mode. DFT relaxations from its two sides gave the structures before and after it. Those could stop at 0.05 eV/Å, so either may be a shelf and no true minimum.", "top_above_the_reactants_eV": {"rev-vdW-DF2": 0.35, "r²SCAN+rVV10": 0.38, "optB88-vdW": 0.3, "RPBE": 0.35, "range": "0.08 eV, 23% of their mean size (0.08 eV without RPBE)"}, "reaction_energy_eV": {"rev-vdW-DF2": -0.48, "r²SCAN+rVV10": -0.5, "optB88-vdW": -0.55, "RPBE": -0.44, "range": "0.11 eV, 22% of their mean size (0.07 eV without RPBE)", "signs": "agree"}, "rates": {"about": "By transition-state theory, at kT/h over the highest in free energy of the top and the two sides, with no tunnelling, diffusion or count of equivalent paths. Where two fragments meet, a constant is per site, and is to be multiplied by both coverages. The adsorbate's atoms vibrate harmonically on a rigid slab, with imaginary modes and those under 50 cm⁻¹ raised to that, which understates the entropy of what is loosely bound.", "°C": [200, 300, 400], "forward": {"rev-vdW-DF2_zero_point_change_to_the_top_eV": -0.06, "rev-vdW-DF2_prefactor_over_the_top_at_300_°C_per_s": "1.1e+13", "log10_rate_constant_per_s": {"rev-vdW-DF2": [9.9, 10.5, 11.0], "r²SCAN+rVV10": [9.6, 10.3, 10.7], "optB88-vdW": [10.5, 11.0, 11.3], "RPBE": [9.9, 10.5, 11.0], "range": [0.9, 0.7, 0.6], "range_without_RPBE": [0.9, 0.7, 0.6]}}, "backward": {"rev-vdW-DF2_zero_point_change_to_the_top_eV": -0.02, "rev-vdW-DF2_prefactor_over_the_top_at_300_°C_per_s": "2.7e+13", "log10_rate_constant_per_s": {"rev-vdW-DF2": [4.7, 6.3, 7.4], "r²SCAN+rVV10": [4.1, 5.8, 7.0], "optB88-vdW": [4.6, 6.2, 7.3], "RPBE": [5.1, 6.6, 7.7], "range": [1.0, 0.8, 0.7], "range_without_RPBE": [0.6, 0.5, 0.4]}}}, "in_rev-vdW-DF2": {"apart": {"CH3C(CH2)CH2*": "C to 3 Ru (×2); C to 1 Ru", "tmm*": "C to 1 Ru (×3)", "H*": "H to 3 Ru"}, "along_the_path": {"before": {"eV_against_the_top_on_the_structures_mesh": -0.14, "parting_C8–H9_Å": 1.15, "bonded": "C to 1 Ru (×2); H to 1 Ru"}, "top": {"eV_against_the_top_on_the_structures_mesh": 0.0, "parting_C8–H9_Å": 1.43, "bonded": "C to 1 Ru (×3); H to 1 Ru"}, "after": {"eV_against_the_top_on_the_structures_mesh": -0.61, "parting_C8–H9_Å": 2.36, "bonded": "C to 1 Ru (×3); H to 3 Ru"}}, "at_the_top": {"bonds_to_the_slab_Å": {"C1–Ru(s)": [2.16], "C5–Ru(s)": [2.16], "C8–Ru(s)": [2.3], "H9–Ru(s)": [1.7]}, "own_bonds_Å": {"C1–C4": 1.45, "C4–C5": 1.45, "C4–C8": 1.47}, "bader_charge_e": -0.33, "bader_charges_e": {"C1": -0.15, "C4": -0.06, "C5": -0.15, "C8": -0.12}, "work_function_eV": {"clean": 5.3, "with_it": 4.51}, "d_band_centre_of_the_bonded_atoms_when_clean_eV": -1.46, "largest_move_of_a_slab_atom_Å": 0.09, "wavenumbers_cm-1": "812i 98 108 112 137 317 392 414 438 448 630 652 686 826 862 890 938 995 1003 1097 1111 1274 1304 1407 1413 1430 1756 2973 2973 2977 3043 3045 3047", "structure_Å": "C1 0.00 0.00 2.18; H2 -0.86 -0.55 2.59; H3 0.06 1.03 2.56; C4 1.26 -0.73 2.17; C5 2.52 0.00 2.18; H6 2.46 1.02 2.56; H7 3.37 -0.55 2.59; C8 1.25 -2.18 2.38; H9 1.25 -3.28 1.47; H10 0.35 -2.53 2.89; H11 2.16 -2.54 2.89; Ru(s) -0.12 0.09 0.03; Ru(s) 2.64 0.09 0.03; Ru(s) 1.26 -2.29 0.09"}}, "run_times": ["a search for a fragment's poses with the learned potential PET-MAD (75 atoms): 168 s on 16 vCPUs (AMD EPYC).", "a search for a step's saddles with the learned potential PET-MAD (75 atoms): 697 s on 16 vCPUs (AMD EPYC).", "rev-vdW-DF2 search for a saddle and its ends in our DFT code, with the learned potential PET-MAD choosing the steps (75 atoms): 395 s on 16 vCPUs (AMD EPYC).", "rev-vdW-DF2 relaxation of a slab in our DFT code (64 atoms): 29 s on 16 vCPUs (AMD EPYC).", "rev-vdW-DF2 single point on a slab in our DFT code, with a search for lower electronic states, 3 runs (64 to 75 atoms): 18 to 319 s each on 16 vCPUs (AMD EPYC).", "r²SCAN+rVV10 single point on a slab in our DFT code, with a search for lower electronic states, 2 runs (64 to 75 atoms): 115 s each on 16 vCPUs (AMD EPYC).", "optB88-vdW single point on a slab in our DFT code, with a search for lower electronic states, 2 runs (64 to 75 atoms): 35 to 48 s each on 16 vCPUs (AMD EPYC).", "RPBE single point on a slab in our DFT code, with a search for lower electronic states, 2 runs (64 to 75 atoms): 31 to 34 s each on 16 vCPUs (AMD EPYC).", "rev-vdW-DF2 force constants of an adsorbate by finite differences in our DFT code, 2 runs (75 atoms): 373 to 443 s each on 16 vCPUs (AMD EPYC)."]}